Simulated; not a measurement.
{"formula": "K6Na3GaSb4", "space_group": "P6_3/mmc", "property": "point defect", "of": {"defect": "K vacancy"}, "method": {"name": "r²SCAN+rVV10 supercell at one k-point, searched from several starting structures in PBEsol, corrected for its size, and set against HSE06's band edges", "program": "VASP 6.6.1, with our DFT code for the band edges and the permittivity, and pydefect 0.10.1 for the correction", "known_error": "This sort of defect wasn't checked systematically, but donors' levels deeper than 0.1 eV were 0.4 eV from measured ones on average, and anion vacancies' 0.6 eV, and localised holes were up to 0.8 eV too deep; formation energies were 0.5 eV off for Schottky and Frenkel pairs, nearly all in halides, and a like calculation of neutral oxygen vacancies was 0.8 eV off."}, "notes": ["Charges from +1 to −1 were calculated, in a supercell of 56 atoms whose images lie 10.1 Å apart. There, at one mean-value k-point, away from Γ, VASP relaxed six defect structures with PBEsol, and then, with r²SCAN+rVV10, the best at each charge that the defect held. A relaxation stops, often at its first step in the second functional, once it is predicted to gain under 4 meV more in the first or 8 meV in the second, and that gain is counted. One that runs out of steps may have up to 50 meV left. The size correction (after Kumagai and Oba) uses a static permittivity of 9.8 to 12.2 by axis.", "The remaining notes are on the crystal's structure and ground state.", "Without spin–orbit coupling, a narrow gap in r²SCAN+rVV10 of a compound of Sb, Te, Hg or Tl can be too wide as well as too narrow."], "caution": "Some of these results are doubtful; see the notes after them.", "structure": {"cell": {"a": 10.103, "c": 10.422}, "sites": [["K", "12k", 0.208, 0.416, 0.5384], ["Na", "6h", 0.1153, 0.2306, 0.25], ["Ga", "2c", "1/3", "2/3", 0.25], ["Sb", "2a", 0, 0, 0], ["Sb", "6h", 0.482, 0.964, 0.25]], "relaxed_in": "r²SCAN+rVV10", "starting_structure": "a calculated one from the Materials Project"}, "values": {"host_band_gap_eV": 1.38, "stable_charges": [0, -1], "further_charges_may_be_stable": true, "transition_levels": [{"charges": "0/-1", "above_valence_band_eV": 0.56, "below_conduction_band_eV": 0.82, "kind": "hole localised at the defect"}], "formation_energy_with_fermi_level_at_valence_band_top_eV": {"0": 0.69, "-1": 1.25}, "formation_energy_with_fermi_level_in_mid_gap_eV": 0.56, "growth_for_these_energies": {"favours_the_defect": "most", "chemical_potentials_from_elements_at_0_K_eV": {"K": -0.74}, "in_equilibrium_with": ["solid K₂NaGaSb₂ from Alexandria", "solid KSb from the Materials Project", "solid Na₃Sb from the Materials Project"]}, "opposite_growth": {"chemical_potentials_from_elements_at_0_K_eV": {"K": -0.34}, "in_equilibrium_with": ["solid K₂NaSb (structure by analogy)", "solid KGa₃ from the Materials Project", "solid K₃Sb from the Materials Project"], "adds_to_formation_energy_eV": 0.4}, "unpaired_electrons": {"0": 1, "-1": 0}, "capture_of_a_carrier": {"charge_before": 0, "captures": "electron", "zero_phonon_line_eV": 0.82, "relaxation_energy_eV": 0.51, "mean_phonon_energy_meV": 15, "huang_rhys_factor": 32.8, "classical_barrier_to_nonradiative_capture_eV": 0.05, "emission_peak_if_radiative_eV": null, "emission_width_at_300_K_eV": null}}, "ground_state": {"method": "r²SCAN+rVV10", "program": "our DFT code", "energy_above_hull_meV_per_atom": 0, "magnetic_order": "none"}, "notes_on_the_results": {"notes": ["Aligned by the mean electrostatic potential, HSE06's valence-band top lies 0.16 eV below r²SCAN+rVV10's, and its conduction-band bottom 0.11 eV above r²SCAN+rVV10's, whose gap is 1.11 eV with the supercell's settings. These values leave out spin–orbit coupling, which narrows the ground state's gap by 0.07 eV. Unless it is said below, a deep level stays put while those edges move, so its depth changes by that edge's shift.", "At the level (0/−1) the hole is localised on a pair of Sb that were 4.51 Å apart. Its energy is taken from the orbital that it empties, in the distorted cell with that orbital filled, since r²SCAN would spread it out, and moves with the valence-band top from r²SCAN to HSE06. It isn't known whether the defect can turn positive, since no starting structure put a second hole into the first one's distortion.", "At a charge of −1, its 3 nearest Na (at first 3.42 to 3.85 Å away) move by 0.1 to 0.4 Å inwards, its 5 nearest Sb (at first 3.61 to 3.86 Å away) move about 0.1 Å outwards, its nearest Ga (at first 3.72 Å away) moves about 0.05 Å outwards, and its 4 nearest K (at first 3.73 to 3.80 Å away) move about 0.2 Å inwards. At a charge of 0 the defect has the localised hole. It is shared by two Sb, which close from 4.51 to 4.06 Å and hold 39% and 36% of its orbital.", "At a charge of 0 the defect can capture an electron from the conduction-band bottom, which frees 0.82 eV. The atoms then move, by 5.8 amu^½ Å in mass-weighted distance, and give 0.51 eV to phonons, so the emission peaks at 0.31 eV. Of that relaxation, 0.07 eV is the correction for the cell's size, mostly for the ions' polarisation beyond it. The motion and its forces are only those within the cell. By the forces that set off that motion, the phonons' mean energy is 15 meV, and so the Huang–Rhys factor is 33. That makes the band 0.21 eV wide at half its height in the cold, and 0.39 eV at 300 K. The two states' parabolas cross 0.05 eV up, which is the classical barrier to capture without light. Any error in HSE06's gap passes into these energies. Stiff modes rule the phonons' mean energy, so the Huang–Rhys factor is a lower bound. By these energies so much of what the capture frees goes to phonons that it would hardly give light, so its peak and width are only for information. In our tests in GaN, this method's emission peaks were 0.15 to 0.9 eV too low.", "With the Fermi level less than 0.13 eV below the conduction-band bottom its energy is below zero, so it would form until it had pushed the Fermi level back."]}, "run_times": {"this_property": ["Our DFT code, r²SCAN single point (28 atoms, 3×3×3 k-mesh): 24 s on 4 vCPUs (AMD EPYC).", "Our DFT code, r²SCAN single point (28 atoms, 4×4×4 k-mesh): 7 s on 16 vCPUs (AMD EPYC).", "Our DFT code, r²SCAN single point with band energies, 3 runs (28 atoms, 3×3×3 k-mesh): from 12 s (bands at 6 k-points) to 18 s (bands at 18 k-points) on 16 vCPUs (AMD EPYC), summing to 45 s.", "Our DFT code, r²SCAN single point with band energies (28 atoms, 3×3×3 k-mesh, bands at 4 k-points): 36 s on 4 vCPUs (AMD EPYC).", "Our DFT code, HSE06 single point with band energies (28 atoms, 2×2×2 k-mesh, bands at 1 k-point): 2.2 min on 32 vCPUs (AMD EPYC).", "Our DFT code, r²SCAN DFPT Γ-point phonons, permittivity and Born charges with their ground state (28 atoms, 3×3×3 k-mesh, 4×4×4 k-mesh for the density and further k-points of its own for the field's response): 5.2 min on 16 vCPUs (AMD EPYC).", "pydefect, finite-size charge corrections, 13 runs: 2 to 4 s each on 4 vCPUs (AMD EPYC), summing to 35 s.", "Its runs, timed or not, include those on the perfect crystal, and any on an element, but not those behind its hull of competing phases."]}}